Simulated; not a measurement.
{"formula": "Ti5Si2P", "space_group": "I4/mcm", "property": "plasma frequency and Fermi velocity", "method": {"name": "r²SCAN", "program": "The DFT code and BoltzTraP2 26.3.1", "known_error": "In our tests on 28 metals, its plasma frequencies missed the measured ones by 13% in the median and were mostly too high, most of all in the magnets Fe and FeSn, at 1.7 and 2.6 times the measured."}, "notes": ["BoltzTraP2 interpolated the bands from 219 irreducible k-points. The sums over the Fermi surface are at 300 K, without spin–orbit coupling. The plasma frequency is Drude's, unscreened. All electrons are taken to have one mean free path λ, which isn't calculated. Correlations that make electrons heavier are left out."], "values": {"plasma_frequency_eV": 2.61, "rms_fermi_velocity_1e5_m_per_s": 2.23, "resistivity_times_mean_free_path_1e-16_ohm_m2": 17.6, "lowest_plasma_frequency_eV": 2.4, "highest_plasma_frequency_eV": 2.7, "resistivity_times_mean_free_path_along_best_axis_1e-16_ohm_m2": 17.1, "resistivity_times_mean_free_path_along_worst_axis_1e-16_ohm_m2": 18.7}, "structure": {"cell": {"a": 6.442, "c": 11.516}, "sites": [["Ti", "4c", 0, 0, 0], ["Ti", "16l", 0.1648, 0.6648, 0.1521], ["Si", "8h", 0.3686, 0.8686, 0], ["P", "4a", 0, 0, 0.25]], "relaxed_in": "r²SCAN", "starting_structure": "a calculated one from the Alexandria database"}, "ground_state": {"method": "r²SCAN", "program": "dft", "energy_above_hull_meV_per_atom": 49, "magnetic_order": "none"}, "notes_on_the_results": {"notes": ["The plasma frequency is 2.70 eV in the ab plane and 2.40 along c, with a root mean square of 2.61. On their own k-mesh, these sums have 0.78 states per eV and atom at the Fermi level.", "The resistivity times λ is 17.1 × 10⁻¹⁶ Ω m² in the ab plane and 18.7 along c, with a harmonic mean of 17.6."]}, "run_times": {"this_property": ["r²SCAN single point with band energies, 5 runs (16 atoms, 200 k-points): from 7 s (bands at 84 k-points) to 87 s (bands at 320 k-points) on 16 vCPUs, summing to 2.5 min.", "BoltzTraP2, band interpolation and Boltzmann transport, 3 runs (16 atoms, 10 bands): from 4 s (84 irreducible k-points) to 7 s (219 irreducible k-points) on 4 vCPUs, summing to 17 s.", "Together these used 41 vCPU-minutes."]}}